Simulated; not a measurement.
{"subject": "A step of wet etching: the Ge–Si bond of GeH(OH)₂–SiH₃, attacked in water by OH⁻, with 3 further water molecules", "context": "The cluster is a free molecule that stands for one site of SiGe, with no lattice to hold it. The etchant is met in TMAH, KOH and ammonia baths. Clusters and etchants are crossed systematically, so this needn't be a workable etch, and one step's rate isn't a film's etch rate.", "cluster_smiles": "[OH][GeH:1]([OH])[SiH3:2]", "etchant_smiles": "[OH-:3]", "numbered_atoms": "1 is the centre, 2 leaves it, and 3 or an atom like it attacks. Protons on N, O, S and halogens are free to move, so the names are of the starting forms.", "total_charge": -1, "method": {"search": "A learned potential (OrbMol-v2), with a correction for the solvent that we fitted to DFT, searched at random for the complexes, intermediates and saddles, with protons passing directly or by way of the other molecules. It kept only paths on which the named etchant breaks the named bond, though a water may bind the centre too, and which leave the cluster's other bonds whole. So an attack by another of the molecules, on another bond or on a capping group may be faster. Most of that search ran on a quicker network that we taught to copy the potential, which then refined the lowest. All structures are closed shells, so no path by way of radicals, or of the solid's own electrons and holes, was searched.", "structures_and_vibrations": "B3LYP-D4 in PySCF, in a C-PCM continuum of water with SMD's radii (but at least 2 Å for metals), then converged the lowest candidates, followed each saddle downhill to both its ends by relaxations in short steps, and gave the vibrations, by differences of its forces. Its basis is def2-SVP on H to F, and def2-TZVP on heavier atoms without the main groups' f functions, with diffuse functions on N, chalcogens and halogens. Every structure, vibration and energy here is from DFT or beyond. ", "energies": "Final energies are single points by PySCF, in the def2-TZVPD basis with density fitting, in SMD's continuum of water at 25 °C, with SMD18's radii for Br and I and at least 2 Å for each metal. Elements past Kr have def2's scalar-relativistic core potentials, and there is no other relativity, no spin–orbit coupling and no counterpoise correction. The second continuum is C-PCM, with 1.2 times the van der Waals radii (1.32 Å for H, and at least 2.4 Å for metals) and no surface tensions. The values in a vacuum are on the same structures. There most ions with two or more negative charges don't bind their last electrons, which only the basis holds in. CCSD(T) is a composite estimate of its basis limit in a vacuum, with ωB97M-V's solvation energy added: Hartree–Fock in quadruple zeta, MP2's correlation extrapolated from triple and quadruple zeta (both by PySCF), and Psi4's DLPNO-CCSD(T) less its local MP2 in triple zeta, with its normal cut-offs, but for a tight one on pairs and looser ones on triples. The bases are jun-cc-pV(n+d)Z for H, B to F and Al to Cl, cc-pwCVnZ for the d block, and aug-cc-pwCVnZ less its highest diffuse shell for the heavier p block, with core potentials from Cu on. The d block's outer cores and the heavier p block's d shells are correlated, and other cores are frozen. On 14 small reactions of ours, the local approximation was 0.014 eV (0.6% of their mean size) from canonical CCSD(T) on average, and at most 0.04 eV (3%), and bound every complex a little too weakly.", "charges_and_bond_orders": "Charges, Wiberg's bond orders (both in intrinsic atomic orbitals) and frontier levels are ωB97M-V's in SMD. Atoms are numbered by their lines in that point's own structure, and angles are in degrees.", "free_energies": "A free energy adds to each method's energy the zero-point and thermal terms of a rigid rotor and harmonic oscillator, with Grimme's free-rotor entropy for soft modes, at 1 mol/L. Each state is the lowest arrangement that was found for it, with no symmetry number or entropy of conformers, so values are for one bond. Changes of conformer and of hydrogen bonds, the moves of protons away from an intermediate's centre or within the reactants' and products' complexes, and a metal's uptake of water are all taken to be fast.", "barriers_and_rates": "The barrier is the largest rise in free energy along the path, from the separate reactants, their complex, or any intermediate that is reached before that rise's top. B3LYP-D4, with estimated thermal terms, judges which minima off the path are so reached. But where such a minimum seemed deep enough to raise the barrier, and its way in lay within about 30 kJ/mol of that top, ωB97M-V at 25 °C settles it for all methods. Every method's barrier is along the path that is lowest by ωB97M-V, which needn't be its own lowest. Rates are Eyring's, with no tunnelling or recrossing. The continuum is that of pure water at 25 °C at every temperature, which is a rough stand-in for a hot or concentrated bath, and its own entropy is counted in the energy. Bringing molecules together costs a gas's entropy here, so a barrier from the separate reactants probably grows too fast with temperature, by roughly 15 kJ/mol in 100 K, and these rates give no reliable activation energy."}, "known_errors": "These calculations missed their check against measurements, in every method. On 31 measured rates of molecules in water, ωB97M-V's barriers are 13 kJ/mol (17%) off on average, which is over a hundredfold in rate. It orders 49 of 53 clearly different pairs of molecules' rates rightly, but its differences are about as far off as the measured ones are large. Against 19 etch rates of Si, Ge and their compounds, each taken as one site's barrier, it's 27 kJ/mol (30%) off, and orders only 16 of 21 clear pairs rightly, so it doesn't predict selectivities. Its 22 activation energies are 30 kJ/mol (51%) too low on average. No molecule tested an oxidation, fluoride's attack on Si, or any bond of Si or Ge but Si–O, and nothing tested HfO₂, ZrO₂, a low-k film or any III–V compound but AlN. For bonds of Ge, ωB97M-V rightly makes SiGe slower than Si in TMAH, but with a barrier 40 kJ/mol (46%) too high. That of Ge in H₂O₂ is 57 (83%) too high, which wrongly makes it slower than Si there, though it really etches far faster. Water's own path also runs in such a bath, so a barrier above water's doesn't mean that this etchant slows the step. In our own tests, three new searches in place of the one, with an earlier and less thorough way of following them up, moved 102 barriers by 4 kJ/mol (6%) on average, 13 of them by over 10, and by at most 26. Converging and vibrating the structures again in a triple-zeta basis on every atom moved 21 smaller cases' barriers by 1.2 kJ/mol (1.4%) on average, and by at most 4. The forces leave out the grid's response. Adding it, on a finer grid, moved 34 structures' free energies by 0.3 kJ/mol on average (0.4% of a typical barrier), and by at most 3.", "separate_reactants": {"about": "The zero of every level is the cluster alone at 1 mol/L, and the etchant together with its waters at 1 mol/L, each in the continuum.", "cluster": {"centre": "Ge2", "centre's_charge": 1.02, "centre's_neighbours": [{"atoms": "Ge2–Si4", "group": "SiH₃, which leaves", "length_ang": 2.389, "bond_order": 0.96, "charge": 0.44}, {"atoms": "Ge2–O1", "group": "OH", "length_ang": 1.821, "bond_order": 0.75, "charge": -0.89, "hydrogen_bonds_accepted": 0, "angle_from_the_leaving_atom": 106}, {"atoms": "Ge2–O3", "group": "OH", "length_ang": 1.821, "bond_order": 0.75, "charge": -0.89, "hydrogen_bonds_accepted": 0, "angle_from_the_leaving_atom": 106}, {"atoms": "Ge2–H6", "group": "H", "length_ang": 1.54, "bond_order": 0.91, "charge": -0.11, "angle_from_the_leaving_atom": 122}], "highest_filled_eV": -10.414, "lowest_empty_eV": 0.973}, "etchant_with_its_waters": {"molecules": "OH⁻ + 3 H₂O", "highest_filled_eV": -9.85}}, "mechanism": "associative: the centre takes a new group, and the bond breaks afterwards", "lowest_path_found": [{"point": "the reactants' complex", "molecules": "GeSiH₅O₂⁻ + 4 H₂O", "free_energy_at_25_C_kJ_per_mol": {"ωB97M-V": 17.6, "PBE0-D3(BJ)": 11.6, "r²SCAN-D4": 6.2, "LC-ωPBE-D3(BJ)": 21.2, "CCSD(T)": 14.7, "ωB97M-V in C-PCM": 10.5}, "energy_without_thermal_terms_by_ωB97M-V_kJ_per_mol": -54.7, "centre": "Ge2", "centre's_charge": 0.98, "centre's_neighbours": [{"atoms": "Ge2–Si4", "group": "SiH₃, which leaves", "length_ang": 2.404, "bond_order": 0.93, "charge": 0.37}, {"atoms": "Ge2–O1", "group": "OH", "length_ang": 1.848, "bond_order": 0.68, "charge": -0.89, "hydrogen_bonds_accepted": 1, "angle_from_the_leaving_atom": 107}, {"atoms": "Ge2–O3", "group": "O", "length_ang": 1.758, "bond_order": 0.94, "charge": -1.03, "hydrogen_bonds_accepted": 2, "angle_from_the_leaving_atom": 111}, {"atoms": "Ge2–H10", "group": "H", "length_ang": 1.549, "bond_order": 0.9, "charge": -0.13, "angle_from_the_leaving_atom": 116}]}, {"point": "saddle 1", "what": "Between the two ends of its descents, Ge2–O8 forms and H18 moves from O8 to O7.", "unstable_mode_per_cm": "871i", "that_mode_mostly_changes": ["O7–H18", "O8–H18"], "free_energy_at_25_C_kJ_per_mol": {"ωB97M-V": 32.0, "PBE0-D3(BJ)": 29.9, "r²SCAN-D4": 21.3, "LC-ωPBE-D3(BJ)": 35.4, "CCSD(T)": 37.6, "ωB97M-V in C-PCM": 24.7}, "energy_without_thermal_terms_by_ωB97M-V_kJ_per_mol": -30.1, "centre": "Ge2", "centre's_charge": 1.0, "centre's_neighbours": [{"atoms": "Ge2–Si4", "group": "SiH₃, which leaves", "length_ang": 2.392, "bond_order": 0.94, "charge": 0.41}, {"atoms": "Ge2–O1", "group": "OH", "length_ang": 1.833, "bond_order": 0.72, "charge": -0.9, "hydrogen_bonds_accepted": 0, "angle_from_the_leaving_atom": 111}, {"atoms": "Ge2–O3", "group": "OH", "length_ang": 1.815, "bond_order": 0.74, "charge": -0.89, "hydrogen_bonds_accepted": 1, "angle_from_the_leaving_atom": 113}, {"atoms": "Ge2–O8", "group": "OH₂", "length_ang": 2.949, "bond_order": 0.06, "charge": -0.86, "hydrogen_bonds_accepted": 1, "angle_from_the_leaving_atom": 71}, {"atoms": "Ge2–H10", "group": "H", "length_ang": 1.537, "bond_order": 0.91, "charge": -0.12, "angle_from_the_leaving_atom": 120}], "other_changing_bonds": [{"atoms": "O7–H18", "length_ang": 1.225, "bond_order": 0.42}, {"atoms": "O8–H18", "length_ang": 1.202, "bond_order": 0.45}]}, {"point": "intermediate 1", "what": "an adduct", "molecules": "GeSiH₇O₃⁻ + 3 H₂O", "free_energy_at_25_C_kJ_per_mol": {"ωB97M-V": 22.9, "PBE0-D3(BJ)": 27.8, "r²SCAN-D4": 18.8, "LC-ωPBE-D3(BJ)": 33.1, "CCSD(T)": 33.5, "ωB97M-V in C-PCM": 14.5}, "energy_without_thermal_terms_by_ωB97M-V_kJ_per_mol": -56.1, "centre": "Ge2", "centre's_charge": 0.99, "centre's_neighbours": [{"atoms": "Ge2–Si4", "group": "SiH₃, which leaves", "length_ang": 2.395, "bond_order": 0.93, "charge": 0.38}, {"atoms": "Ge2–O1", "group": "OH", "length_ang": 1.864, "bond_order": 0.65, "charge": -0.86, "hydrogen_bonds_accepted": 1, "angle_from_the_leaving_atom": 115}, {"atoms": "Ge2–O3", "group": "OH", "length_ang": 2.0, "bond_order": 0.49, "charge": -0.93, "hydrogen_bonds_accepted": 1, "angle_from_the_leaving_atom": 95}, {"atoms": "Ge2–O5", "group": "OH", "length_ang": 1.984, "bond_order": 0.49, "charge": -0.91, "hydrogen_bonds_accepted": 1, "angle_from_the_leaving_atom": 95}, {"atoms": "Ge2–H10", "group": "H", "length_ang": 1.542, "bond_order": 0.88, "charge": -0.14, "angle_from_the_leaving_atom": 126}]}, {"point": "saddle 2", "what": "Between the two ends of its descents, Ge2–Si4 breaks.", "unstable_mode_per_cm": "98i", "that_mode_mostly_changes": ["Ge2–Si4"], "free_energy_at_25_C_kJ_per_mol": {"ωB97M-V": 79.2, "PBE0-D3(BJ)": 80.2, "r²SCAN-D4": 78.9, "LC-ωPBE-D3(BJ)": 97.9, "CCSD(T)": 87.8, "ωB97M-V in C-PCM": 64.8}, "energy_without_thermal_terms_by_ωB97M-V_kJ_per_mol": 10.5, "centre": "Ge2", "centre's_charge": 1.4, "centre's_neighbours": [{"atoms": "Ge2–Si4", "group": "SiH₃, which leaves", "length_ang": 3.256, "bond_order": 0.22, "charge": -0.27}, {"atoms": "Ge2–O1", "group": "OH", "length_ang": 1.817, "bond_order": 0.7, "charge": -0.85, "hydrogen_bonds_accepted": 1, "angle_from_the_leaving_atom": 81}, {"atoms": "Ge2–O3", "group": "OH", "length_ang": 1.797, "bond_order": 0.77, "charge": -0.91, "hydrogen_bonds_accepted": 0, "angle_from_the_leaving_atom": 177}, {"atoms": "Ge2–O5", "group": "OH", "length_ang": 1.817, "bond_order": 0.7, "charge": -0.85, "hydrogen_bonds_accepted": 1, "angle_from_the_leaving_atom": 80}, {"atoms": "Ge2–H10", "group": "H", "length_ang": 1.526, "bond_order": 0.87, "charge": -0.1, "angle_from_the_leaving_atom": 74}], "other_imaginary_modes_counted_as_real_per_cm": ["53i"]}, {"point": "intermediate 2", "what": "an intermediate with the bond broken and a new group on the centre", "molecules": "GeH₄O₃ + SiH₃⁻ + 3 H₂O", "free_energy_at_25_C_kJ_per_mol": {"ωB97M-V": 67.6, "PBE0-D3(BJ)": 68.6, "r²SCAN-D4": 64.8, "LC-ωPBE-D3(BJ)": 86.2, "CCSD(T)": 74.0, "ωB97M-V in C-PCM": 58.6}, "energy_without_thermal_terms_by_ωB97M-V_kJ_per_mol": -2.0, "centre": "Ge2", "centre's_charge": 1.47, "centre's_neighbours": [{"atoms": "Ge2–Si4", "group": "SiH₃, which leaves", "length_ang": 4.223, "bond_order": 0, "charge": -0.28}, {"atoms": "Ge2–O1", "group": "OH", "length_ang": 1.79, "bond_order": 0.77, "charge": -0.91, "hydrogen_bonds_accepted": 0, "angle_from_the_leaving_atom": 75}, {"atoms": "Ge2–O3", "group": "OH", "length_ang": 1.8, "bond_order": 0.74, "charge": -0.87, "hydrogen_bonds_accepted": 1, "angle_from_the_leaving_atom": 48}, {"atoms": "Ge2–O8", "group": "OH", "length_ang": 1.785, "bond_order": 0.79, "charge": -0.91, "hydrogen_bonds_accepted": 0, "angle_from_the_leaving_atom": 151}, {"atoms": "Ge2–H10", "group": "H", "length_ang": 1.524, "bond_order": 0.89, "charge": -0.1, "angle_from_the_leaving_atom": 97}]}, {"point": "saddle 3", "what": "Between the two ends of its descents, H11 moves from O3 to Si4.", "unstable_mode_per_cm": "1086i", "that_mode_mostly_changes": ["O3–H11", "Si4–H11"], "free_energy_at_25_C_kJ_per_mol": {"ωB97M-V": 78.7, "PBE0-D3(BJ)": 75.1, "r²SCAN-D4": 63.9, "LC-ωPBE-D3(BJ)": 92.8, "CCSD(T)": 84.7, "ωB97M-V in C-PCM": 70.8}, "energy_without_thermal_terms_by_ωB97M-V_kJ_per_mol": 18.0, "centre": "Ge2", "centre's_charge": 1.46, "centre's_neighbours": [{"atoms": "Ge2–Si4", "group": "SiH₃, which leaves", "length_ang": 4.242, "bond_order": 0, "charge": -0.03}, {"atoms": "Ge2–O1", "group": "OH", "length_ang": 1.796, "bond_order": 0.77, "charge": -0.91, "hydrogen_bonds_accepted": 0, "angle_from_the_leaving_atom": 126}, {"atoms": "Ge2–O3", "group": "OH", "length_ang": 1.759, "bond_order": 0.86, "charge": -0.93, "hydrogen_bonds_accepted": 1, "angle_from_the_leaving_atom": 39}, {"atoms": "Ge2–O8", "group": "OH", "length_ang": 1.823, "bond_order": 0.69, "charge": -0.86, "hydrogen_bonds_accepted": 1, "angle_from_the_leaving_atom": 66}, {"atoms": "Ge2–H10", "group": "H", "length_ang": 1.53, "bond_order": 0.88, "charge": -0.11, "angle_from_the_leaving_atom": 127}], "other_changing_bonds": [{"atoms": "O3–H11", "length_ang": 1.209, "bond_order": 0.42}, {"atoms": "Si4–H11", "length_ang": 1.865, "bond_order": 0.52}]}, {"point": "the products' complex", "molecules": "GeH₃O₃⁻ + SiH₄ + 3 H₂O", "free_energy_at_25_C_kJ_per_mol": {"ωB97M-V": -23.9, "PBE0-D3(BJ)": -10.7, "r²SCAN-D4": -25.2, "LC-ωPBE-D3(BJ)": -15.3, "CCSD(T)": -22.6, "ωB97M-V in C-PCM": -25.4}, "energy_without_thermal_terms_by_ωB97M-V_kJ_per_mol": -76.2, "centre": "Ge2", "centre's_charge": 1.43, "centre's_neighbours": [{"atoms": "Ge2–Si4", "group": "SiH₄, which leaves", "length_ang": 4.268, "bond_order": 0, "charge": 0.57}, {"atoms": "Ge2–O1", "group": "OH", "length_ang": 1.808, "bond_order": 0.73, "charge": -0.92, "hydrogen_bonds_accepted": 0}, {"atoms": "Ge2–O3", "group": "O", "length_ang": 1.73, "bond_order": 0.99, "charge": -1.03, "hydrogen_bonds_accepted": 2}, {"atoms": "Ge2–O8", "group": "OH", "length_ang": 1.827, "bond_order": 0.69, "charge": -0.92, "hydrogen_bonds_accepted": 0}, {"atoms": "Ge2–H10", "group": "H", "length_ang": 1.536, "bond_order": 0.86, "charge": -0.14}]}], "barrier": {"at_25_C_kJ_per_mol": {"ωB97M-V": 79.2, "PBE0-D3(BJ)": 80.2, "r²SCAN-D4": 78.9, "LC-ωPBE-D3(BJ)": 97.9, "CCSD(T)": 87.8, "ωB97M-V in C-PCM": 70.8}, "range_over_the_methods_kJ_per_mol": 27.1, "that_range_as_percent_of_ωB97M-V's_barrier": 34, "by_ωB97M-V_it_runs": "from the separate reactants to saddle 2", "its_parts_by_ωB97M-V_kJ_per_mol": {"energy_in_a_vacuum": -87.9, "the_continuum": 98.4, "zero_point_energy": 13.3, "thermal_enthalpy": -2.6, "minus_T_times_entropy": 57.9}, "the_same_rise_by_the_structures'_B3LYP-D4_kJ_per_mol": 100.1}, "rates": [{"celsius": 25, "barrier_by_ωB97M-V_kJ_per_mol": 79.2, "log10_of_the_rate_per_second_with_1_mol_per_L_of_etchant": {"ωB97M-V": -1.1, "PBE0-D3(BJ)": -1.3, "r²SCAN-D4": -1.0, "LC-ωPBE-D3(BJ)": -4.4, "CCSD(T)": -2.6, "ωB97M-V in C-PCM": 0.4}, "log10_of_the_dilute_rate_constant_from_the_separate_reactants_by_ωB97M-V_L_per_mol_s": -1.1}, {"celsius": 80, "barrier_by_ωB97M-V_kJ_per_mol": 89.8, "log10_of_the_rate_per_second_with_1_mol_per_L_of_etchant": {"ωB97M-V": -0.4, "PBE0-D3(BJ)": -0.6, "r²SCAN-D4": -0.4, "LC-ωPBE-D3(BJ)": -3.2, "CCSD(T)": -1.7, "ωB97M-V in C-PCM": 0.8}}], "net_reaction": {"about": "That bond's reaction with the neutral reagent, between separate molecules in the continuum with no explicit water, each at 1 mol/L but for water, which is pure. Against eight measured equilibria, ωB97M-V's net reactions are 28 kJ/mol (109%) too favourable for the four in which HF replaces a borate's OH, and 6 (47%) off on average for the rest.", "smiles": "O + [OH][GeH]([OH])[SiH3] >> [OH][GeH]([OH])[OH] + [SiH4]", "free_energy_at_25_C_kJ_per_mol": {"ωB97M-V": -41.2, "PBE0-D3(BJ)": -27.7, "r²SCAN-D4": -39.7, "LC-ωPBE-D3(BJ)": -33.9, "CCSD(T)": -36.7, "ωB97M-V in C-PCM": -42.2}, "energy_without_thermal_terms_by_ωB97M-V_kJ_per_mol": -25.4}, "starts_in_the_search": 8536, "series": ["Ge–SiH₃, with H or OH on the centre, in which what changes is the number of OH groups on the centre", "GeH(OH)₂–SiH₃ with each etchant"], "structures_ang": {"the separate cluster": ["O 0.679 1.794 0.522", "Ge 0.283 0.341 -0.503", "O 1.785 -0.688 -0.559", "Si -1.330 -0.910 0.736", "H 1.128 2.487 0.011", "H -0.002 0.835 -1.933", "H 2.411 -0.379 -1.233", "H -2.564 -0.099 0.873", "H -1.626 -2.170 0.012", "H -0.765 -1.211 2.075"], "the reactants' complex": ["O -1.541 0.140 -0.722", "Ge -0.683 -1.303 0.050", "O 0.488 -0.716 1.223", "Si 0.408 -2.503 -1.724", "O -2.455 1.741 1.357", "O 0.511 1.604 -1.923", "O -0.419 0.862 3.069", "O 2.188 0.853 0.078", "H -0.884 0.699 -1.201", "H -1.870 -2.032 0.727", "H -0.049 0.234 2.353", "H 1.456 -1.642 -2.334", "H -0.557 -2.898 -2.784", "H 1.059 -3.733 -1.198", "H -1.770 1.510 2.025", "H 1.181 1.379 -1.223", "H 0.384 2.561 -1.851", "H 0.270 1.530 3.200", "H -2.188 1.204 0.574", "H 1.547 0.200 0.544", "H 2.923 0.309 -0.241"], "saddle 1": ["O -2.437 0.255 -2.270", "Ge -1.093 -0.162 -1.095", "O -0.989 1.355 -0.103", "Si -1.670 -2.084 0.208", "O 2.968 0.554 -0.645", "O 1.253 2.750 -1.010", "O 0.127 0.760 2.217", "O 1.162 -0.809 0.693", "H -3.310 0.239 -1.847", "H 0.104 -0.224 -2.056", "H -0.640 1.170 0.826", "H -3.047 -2.521 -0.152", "H -1.643 -1.762 1.654", "H -0.734 -3.194 -0.092", "H 3.701 0.749 -0.043", "H 0.413 2.332 -0.708", "H 1.913 2.029 -0.902", "H 0.670 -0.084 1.515", "H -0.497 0.287 2.786", "H 1.422 -1.633 1.127", "H 2.326 -0.008 -0.104"], "intermediate 1": ["O -0.655 -0.520 -1.206", "Ge 0.638 0.406 -0.236", "O 1.824 -1.204 -0.294", "Si 2.094 1.784 -1.547", "O -0.722 1.820 0.063", "O 0.349 -2.979 1.175", "O -2.453 0.962 1.889", "O -2.188 -1.617 0.814", "H -0.248 -1.312 -1.590", "H 0.684 0.256 1.299", "H 2.066 -1.469 -1.194", "H 2.885 0.971 -2.510", "H 1.327 2.803 -2.313", "H 3.050 2.502 -0.660", "H -1.124 2.136 -0.760", "H -0.531 -2.549 1.159", "H 0.915 -2.384 0.618", "H -1.816 1.328 1.203", "H -2.028 1.134 2.742", "H -2.333 -0.798 1.339", "H -1.733 -1.268 0.010"], "saddle 2": ["O -0.448 1.431 -0.588", "Ge -0.960 -0.283 -0.908", "O -2.233 -0.494 0.344", "Si 1.244 0.050 -3.281", "O 0.283 -1.477 -0.333", "O -1.246 -0.016 2.891", "O -0.245 2.403 1.964", "O 0.907 -1.678 2.322", "H 0.310 1.614 -1.175", "H -1.702 -0.579 -2.207", "H -1.909 -0.331 1.265", "H 2.713 0.245 -3.634", "H 0.981 -1.184 -4.137", "H 0.658 1.083 -4.238", "H 1.056 -1.375 -0.920", "H 0.796 -2.605 2.581", "H -0.872 0.871 2.682", "H -0.259 2.086 1.028", "H 0.693 2.521 2.175", "H -0.477 -0.627 2.814", "H 0.712 -1.655 1.353"], "intermediate 2": ["O 0.729 -1.892 0.484", "Ge 1.943 -0.637 0.091", "O 1.154 0.978 0.176", "Si -0.583 1.152 2.963", "O -0.942 0.967 -1.547", "O 0.386 -0.608 -3.351", "O -1.865 -0.964 0.228", "O 2.496 -0.815 -1.597", "H -0.203 -1.580 0.359", "H 3.156 -0.802 0.999", "H 0.684 1.111 1.071", "H -1.886 0.376 2.715", "H -0.185 0.399 4.229", "H -1.235 2.347 3.654", "H -0.170 1.114 -0.939", "H -0.184 -0.027 -2.790", "H -0.096 -1.447 -3.411", "H -1.700 -0.250 -0.429", "H -1.931 -0.491 1.079", "H -1.317 1.841 -1.733", "H 1.749 -0.772 -2.248"], "saddle 3": ["O -1.391 2.293 0.660", "Ge -1.048 1.542 -0.935", "O 0.639 1.062 -1.063", "Si 1.383 -1.870 -1.600", "O -1.224 -1.649 1.090", "O 2.071 1.111 1.216", "O -0.312 0.558 2.543", "O -1.976 -0.026 -1.005", "H -1.056 1.721 1.397", "H -1.561 2.516 -1.997", "H 0.900 -0.091 -1.317", "H 0.951 -2.810 -0.486", "H 2.839 -2.263 -1.725", "H 0.795 -2.593 -2.793", "H -1.552 -1.113 0.328", "H 1.568 1.161 0.356", "H 2.379 2.014 1.383", "H 0.593 0.722 2.189", "H -0.602 -0.273 2.098", "H -0.462 -2.131 0.726", "H -2.934 0.119 -1.064"], "the products' complex": ["O 0.461 -1.730 0.755", "Ge 1.546 -1.043 -0.517", "O 0.887 0.339 -1.323", "Si -0.623 1.316 2.302", "O -2.201 -1.641 -0.060", "O 1.762 2.725 -0.665", "O -1.627 0.253 -1.907", "O 1.694 -2.332 -1.804", "H -0.491 -1.710 0.491", "H 2.901 -0.864 0.185", "H -1.327 1.291 1.000", "H -0.997 0.126 3.102", "H 0.843 1.338 2.085", "H -1.019 2.540 3.045", "H -2.078 -0.939 -0.754", "H 1.434 1.795 -0.887", "H 1.879 2.719 0.296", "H -0.624 0.285 -1.708", "H -1.699 -0.076 -2.815", "H -2.756 -1.228 0.619", "H 2.034 -3.166 -1.441"]}, "run_times": ["search by a learned potential (OrbMol-v2) plus a model of solvation, 2 runs (11 to 21 atoms): 298 to 1,530 s each on 16 vCPUs (AMD EPYC).", "convergence of saddles, with the descents to their ends, by B3LYP-D4 in C-PCM water, in PySCF, 3 runs (21 atoms): 555 to 904 s each on 8 vCPUs (AMD EPYC).", "relaxation of the lowest candidates by B3LYP-D4 in C-PCM water, in PySCF, 4 runs (21 atoms): 286 to 483 s each on 8 vCPUs (AMD EPYC, Intel Xeon).", "vibrations by B3LYP-D4 in C-PCM water, in PySCF, 7 runs (21 atoms): 360 to 588 s each on 16 vCPUs (AMD EPYC, Intel Xeon).", "search by a learned potential (OrbMol-v2) plus a model of solvation, 4 runs (3 to 10 atoms): 10 to 291 s each on 4 vCPUs (AMD EPYC).", "relaxation of the lowest candidates by B3LYP-D4 in C-PCM water, in PySCF, 5 runs (3 to 11 atoms): 15 to 110 s each on 4 vCPUs (AMD EPYC).", "vibrations by B3LYP-D4 in C-PCM water, in PySCF, 5 runs (3 to 11 atoms): 7 to 132 s each on 4 vCPUs (AMD EPYC, Intel Xeon).", "def2-TZVPD single points in PySCF, in four functionals in SMD water, and in ωB97M-V also in C-PCM and a vacuum, 12 runs (3 to 21 atoms): 18 to 443 s each on 4 vCPUs (AMD EPYC, Intel Xeon)."]}